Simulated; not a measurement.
{"formula": "BaPd2As2", "space_group": "I4/mmm", "property": "relaxed structure and formation energy", "method": {"name": "r²SCAN", "program": "dft", "known_error": "On compounds other than oxides and halides in our tests, it missed measured formation enthalpies by 0.06 eV per atom and volumes by 1.6% on average. Its competing phases and elements may have used any of our builds. Put on one zero, their energies agreed within 0.13 meV per atom in nine of ten, but about one magnetic run in fifty ended in another state."}, "notes": ["A learned potential took the relaxation's first steps, and DFT finished it. No distortion of lower symmetry was looked for, except any that an order of spins or orbitals brings, so the crystal may be unstable against one.", "The hull is built from a list of measured and predicted phases of these elements, in the same method. Most of those were relaxed by a learned potential and then loosely by DFT, which in a few left the potential's cell as it was.", "In our tests the cohesive energies of 22 transition metals missed by 0.4 eV per atom on average, and a compound carries its elements' errors in proportion.", "The states at the Fermi level are averaged over about 0.1 eV.", "The formation energy is relative to bcc Ba, fcc Pd (ferromagnetic in r²SCAN, unlike the real metal; the moments lower that metal by about 10 meV per Pd atom) and black As (not its usual form).", "The relaxed crystal is itself among the listed phases, one from the Materials Project."], "values": {"formation_energy_eV_per_atom": -0.828, "energy_above_hull_meV_per_atom": 25, "cohesive_energy_eV_per_atom": 4.02, "band_gap_eV": 0.0, "states_at_fermi_level_per_eV_per_atom": 0.43, "unenhanced_sommerfeld_coefficient_mJ_per_K2_per_mol_of_atoms": 1.0, "density_g_per_cm3": 7.8, "volume_Å3_per_atom": 21.28, "magnetic_order": "none", "dimensions_of_bonding": 3, "is_polar": false, "nearest_neighbours_Å": {"Pd–As": 2.58, "Ba–Pd": 3.46}, "neighbours": {"Ba": "8 Pd at 3.46 Å and 8 As at 3.46 Å [2 more As at 3.89 Å]", "Pd": "4 As at 2.58 Å, 4 Pd at 3.18 Å and 4 Ba at 3.46 Å [PdAs₄ tetrahedron, angles 104 to 121°]", "As": "4 Pd at 2.58 Å, 1 As at 2.73 Å and 4 Ba at 3.46 Å"}, "lowest_mixture_of_other_formulas": [{"formula": "BaPd5As3", "space_group": "Cmcm", "share_of_atoms": 0.4, "formation_energy_eV_per_atom": -0.675, "structure_is_from": "Alexandria"}, {"formula": "BaPdAs2", "space_group": "Cmcm", "share_of_atoms": 0.356, "formation_energy_eV_per_atom": -0.924, "structure_is_from": "the Materials Project"}, {"formula": "Ba3Pd4As4", "space_group": "Pmmm", "share_of_atoms": 0.244, "formation_energy_eV_per_atom": -0.976, "structure_is_by_analogy": true}], "energy_above_that_mixture_meV_per_atom": 9}, "measured": ["The measured superconducting critical temperature is 3.85 K, by resistivity and magnetic susceptibility, on a single crystal (Guo et al., arXiv:1512.06340, 2015).", "The measured Sommerfeld coefficient is 6.1 mJ/K² per mole of formula units, by heat capacity, on single crystals (Kudo et al., arXiv:1705.08054, 2017).", "Measured: Sommerfeld coefficient 1.22 mJ/(K² mol of atoms) (by heat capacity, on single crystals)."], "structure": {"cell": {"a": 4.5, "c": 10.506}, "sites": [["Ba", "2a", 0, 0, 0], ["Pd", "4d", 0, 0.5, 0.25], ["As", "4e", 0, 0, 0.37]], "relaxed_in": "r²SCAN", "before_relaxation": {"source": "a calculated one from the Materials Project", "space_group": "I4/mmm", "cell": {"a": 4.531, "c": 10.696}, "sites": [["Ba", "2a", 0, 0, 0], ["Pd", "4d", 0, 0.5, 0.25], ["As", "4e", 0, 0, 0.3681]]}}, "notes_on_the_results": {"notes": ["Through its 8 As, Ba shares faces with 4 Ba, edges with 4 Ba and 8 Pd, and corners with 16 Pd. Through its 4 As, Pd shares edges with 4 Ba and 4 Pd, and corners with 8 Ba and 4 Pd (Pd–As–Pd 121°).", "The crystal lies 25 meV per atom above another structure of this formula, one from the Materials Project in space group I4/mmm too but with its atoms arranged differently. That structure has a formation energy of −0.852 eV per atom and 21.2 Å³ per atom, and is listed with 10 atoms in its primitive cell. On its own mesh of k-points, that structure's gap is zero in r²SCAN.", "No lower state came from starting with parallel spins."]}, "run_times": {"relaxation_and_ground_state": ["The learned potential PET-MAD, first guess at the structure, which DFT may not use (5 atoms): 16 s on 4 vCPUs (Intel Xeon).", "r²SCAN single point, 5 runs (5 atoms): from 5 s (288 k-points, spin-polarised, light settings) to 12 s (864 k-points) on 4 vCPUs (AMD EPYC), summing to 38 s.", "r²SCAN relaxation, 2 runs (5 atoms): 12 s (400 k-points, 5 steps) and 17 s (864 k-points, 4 steps) on 4 vCPUs (AMD EPYC).", "r²SCAN single point with band energies (5 atoms, 400 k-points, bands at 199 k-points): 17 s on 4 vCPUs (AMD EPYC).", "Together these used 6.7 vCPU-minutes."]}}